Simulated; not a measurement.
{"molecule": "NbCl5(CO)", "what": "The cross section and rate for the ionisation of carbonylpentachloroniobium by electrons, with its polarisability, in the gas", "formula": "CCl5NbO", "ligands": {"CO": "carbonyl"}, "about": "Each species is calculated as one molecule in vacuum, in its lowest form found. Molecules are chosen to fill series, and some have never been made.", "series": ["The ions of NbCl5L (L neutral), in the gas"], "method": {"structure": "The lowest form found of the neutral, a singlet, from starts that the learned potential OrbMol-v2 proposed. It was relaxed in ωB97X-D3(BJ), in PySCF.", "cross_section": "The binary-encounter-Bethe (BEB) model of Kim and Rudd (Phys. Rev. A 50, 3954), a formula with no fitted constant, on the binding and kinetic energies of Hartree–Fock orbitals from PySCF 2.15.1. Those are in def2-TZVP. The level with the largest share (80%) of the orbital that ωB97X-D3(BJ)'s ion lacks is moved to ωB97M-V's vertical ionisation energy, as is any that lies above that, and the others keep Hartree–Fock's energies, which are often too deep. The rates depend strongly on those levels, so they're rougher than the peak. It's the total over all the ions that a collision gives, but leaves out excitation followed by autoionisation. Orbitals of like energies are listed together. Atoms beyond Ne have that basis uncontracted, and SBKJC core potentials, after Huo and Kim (Chem. Phys. Lett. 319, 576). Ionisation from those cores is left out.", "on_G₀W₀'s_levels": "The same sum, on ωB97X-D3(BJ)'s orbitals in that basis, with their binding energies from PySCF's G₀W₀ (density-fitted, by analytic continuation), and with no level moved. Each estimates a band of the photoelectron spectrum, without spin–orbit coupling, though beyond about 20 eV a real band often breaks up into satellites. Levels that DFT puts deeper than 40 eV only keep DFT's energies, and are marked so. A level's make-up is Löwdin's, in the free atoms' orbitals.", "dipole_and_polarisability": "ωB97M-V without its VV10 term, in PySCF, with all electrons in x2c-TZVPPall and diffuse functions. The polarisability is the electronic part alone, from the dipole in small static fields."}, "checks_against_measurements": ["On 1 measured peak cross section of a transition metal's compound, BEB on Hartree–Fock's levels is off by 0.30 Å² (2.0%), but that is too few to judge. BEB on G₀W₀'s levels is off by 9.7%.", "The rates, and the cross sections away from the peak, aren't checked.", "On 23 measured first photoelectron bands of transition metals' compounds (mostly closed shells), G₀W₀ is off by a mean of 0.25 eV (2.6%) and at most 0.7 eV, which passes the limit of 5% that was set beforehand. Their deeper levels aren't checked.", "On 16 measured polarisabilities (of hydrides, halides, three metallocenes and OsO4), ωB97M-V is off by a mean of 0.31 Å³ (3.6%), which passes the limit of 6% that was set beforehand, as do its trends. It had no case like this one, so this counts as unchecked."], "vertical_ionisation_energy_eV": {"ωB97M-V": 10.94, "PBE0-D3(BJ)": 10.45, "r²SCAN-D4": 10.17, "B2GP-PLYP-D3(BJ)": 10.75}, "Hartree–Fock_orbitals_[binding_eV,kinetic_eV,electrons]": [[11.9, 26.3, 2, "moved to the ionisation energy"], [12.8, 24.8, 10], [13.0, 27.2, 2], [14.3, 24.3, 4], [15.0, 23.4, 4], [15.3, 21.0, 2], [15.4, 26.3, 2], [16.0, 27.5, 4], [19.1, 53.6, 4], [19.2, 40.4, 2], [23.5, 70.8, 2], [29.6, 16.2, 6], [30.4, 15.4, 4], [43.1, 79.1, 2], [51.3, 45.8, 6], [81.1, 31.4, 2], [311.1, 436.2, 2], [564.0, 794.4, 2]], "BEB_cross_section_Å²": {"12 eV": 0.126, "15 eV": 1.65, "20 eV": 6.43, "30 eV": 13.3, "50 eV": 19.1, "70 eV": 20.4, "100 eV": 20.0, "200 eV": 15.9, "500 eV": 9.37, "1000 eV": 5.68}, "its_peak": {"eV": 76, "Å²": 20.5}, "BEB_rate_coefficient_for_Maxwellian_electrons_m³_per_s": {"kT = 2 eV": {"value": 2.4e-16, "with_the_methods'_highest_and_lowest_ionisation_energies": [2.4e-16, 2.8e-16]}, "kT = 3 eV": {"value": 2.6e-15, "with_the_methods'_highest_and_lowest_ionisation_energies": [2.6e-15, 2.9e-15]}, "kT = 5 eV": {"value": 2.2e-14, "with_the_methods'_highest_and_lowest_ionisation_energies": [2.2e-14, 2.3e-14]}, "kT = 10 eV": {"value": 1.3e-13, "with_the_methods'_highest_and_lowest_ionisation_energies": [1.3e-13, 1.3e-13]}}, "on_G₀W₀'s_levels": {"G₀W₀_levels_[binding_eV,kinetic_eV,electrons,make-up]": [[10.9, 26.6, 2, "100% Cl 3p"], [11.6, 25.1, 6, "99% Cl 3p"], [11.8, 26.3, 6, "95% Cl 3p"], [13.0, 24.5, 4, "96% Cl 3p"], [13.7, 24.7, 4, "70% Cl 3p, 28% Nb 4d"], [13.8, 21.9, 2, "73% Cl 3p, 27% Nb 4d"], [13.9, 26.9, 2, "87% Cl 3p"], [14.3, 28.1, 4, "70% Cl 3p, 22% Nb 4d"], [16.9, 41.5, 2, "25% C 2s, 25% C 2p"], [18.0, 54.7, 4, "68% O 2p, 28% C 2p"], [20.8, 70.6, 2, "56% O 2p, 20% O 2s"], [24.8, 16.3, 6, "93% Cl 3s"], [25.5, 15.5, 4, "84% Cl 3s"], [37.1, 80.3, 2, "57% O 2s"], [45.5, 45.5, 6, "97% Nb 4p", "DFT's"], [70.9, 31.4, 2, "97% Nb 4s", "DFT's"], [284.5, 435.3, 2, "99% C 1s", "DFT's"], [527.3, 793.7, 2, "100% O 1s", "DFT's"]], "BEB_cross_section_Å²": {"12 eV": 0.308, "15 eV": 3.28, "20 eV": 9.13, "30 eV": 17.0, "50 eV": 23.1, "70 eV": 24.3, "100 eV": 23.4, "200 eV": 18.3, "500 eV": 10.6, "1000 eV": 6.41}, "its_peak": {"eV": 72, "Å²": 24.3}, "BEB_rate_coefficient_for_Maxwellian_electrons_m³_per_s": {"kT = 2 eV": 4.3e-16, "kT = 3 eV": 4.2e-15, "kT = 5 eV": 3.1e-14, "kT = 10 eV": 1.7e-13}, "agreement": "Its first level, at 10.89 eV, is within 1% of ωB97M-V's vertical ionisation energy. Its peak is 18% above that on Hartree–Fock's levels, and its rate at kT = 3 eV is 61% above theirs."}, "in_ωB97M-V": {"dipole_moment_D": 1.1, "mean_polarisability_Å³": 20.0}, "atoms_in_ωB97X-D3(BJ)_Å": "Nb 0.000 0.000 0.000; Cl -1.680 -1.385 -0.775; Cl 1.367 -0.847 -1.661; Cl 1.411 1.826 0.127; Cl -1.631 1.288 1.011; Cl 0.722 -1.188 1.750; C -0.773 1.277 -1.897; O -1.128 1.867 -2.778", "run_times": ["ωB97X-D3(BJ) relaxations of a neutral species, with its vibrations, and its single points in four functionals and with spin–orbit coupling, and its ions at that structure, its Hartree–Fock orbitals and its dipole in small fields, in PySCF (8 atoms): 1,682 s on 8 vCPUs (AMD EPYC).", "ωB97X-D3(BJ) single points of a neutral and its cation, with the neutral's Hartree–Fock orbitals and G0W0 levels, in PySCF (8 atoms): 277 s on 8 vCPUs (Intel Xeon)."]}